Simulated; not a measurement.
{"formula": "BaGe2As2", "space_group": "P4_2mc", "property": "self-trapping of a carrier as a small polaron", "of": {"carrier": "hole"}, "method": {"name": "r²SCAN+rVV10 supercell at one k-point, searched from several distortions in PBEsol, with the carrier's self-interaction avoided by taking its energy from an orbital of the distorted, neutral cell and its forces from a run with a twentieth of it", "program": "VASP 6.6.1, with our DFT code for the permittivities", "known_error": "In 34 cases in oxides and halides, of which only three were free holes, it agreed with measurement on whether a carrier traps itself."}, "notes": ["A starting distortion around a single atom was calculated for As, and for no other element.", "Only a few of the crystal's bonds and sites were distorted, so a trap elsewhere isn't ruled out."], "caution": "The crystal's structure or ground state is in some doubt; see the notes after the results.", "structure": {"cell": {"a": 7.815, "c": 8.663}, "sites": [["Ba", "2a", 0, 0, 0], ["Ba", "2c", 0, 0.5, 0.023], ["Ge", "4e", 0.1633, 0.5, 0.6076], ["Ge", "4e", 0.3346, 0.5, 0.3673], ["As", "8f", 0.2307, 0.2457, 0.7555]], "relaxed_in": "r²SCAN+rVV10", "starting_structure": "a measured one from the Crystallography Open Database"}, "values": {"trapping_energy_eV": 0.0}, "ground_state": {"method": "r²SCAN+rVV10", "program": "our DFT code", "energy_above_hull_meV_per_atom": 0, "magnetic_order": "none"}, "notes_on_the_results": {"notes": ["The supercell has 60 atoms, and its images lie 11.1 Å apart. In that cell, at one mean-value k-point, away from Γ, VASP relaxed three starting distortions with PBEsol, in which none bound the hole, and then the likeliest of them with r²SCAN+rVV10. In r²SCAN+rVV10, at that k-point, the undistorted cell's highest filled orbital is 86% on As, 8% on Ba and 5% on Ge, counting only what lies within spheres about the atoms.", "No self-trapped hole was found. From the likeliest starting structure it spread too far to count as localised in both functionals, even when the forces that it exerts on the atoms were artificially increased. So the trapping energy is given as 0. A large polaron, wider than the cell, isn't ruled out.", "The remaining notes are on the crystal's structure and ground state.", "In r²SCAN+rVV10, a gap as narrow as this crystal's is often half the real one, or less."]}, "run_times": {"this_property": ["Our DFT code, r²SCAN single point, 2 runs (20 atoms): 18 s (3×3×3 k-mesh) and 43 s (5×5×5 k-mesh) on 4 vCPUs (AMD EPYC).", "Our DFT code, r²SCAN single point with band energies, 2 runs (20 atoms, 48 k-points): 18 s (bands at 16 k-points) and 30 s (bands at 46 k-points) on 16 vCPUs (AMD EPYC).", "Our DFT code, r²SCAN DFPT Γ-point phonons, permittivity and Born charges with their ground state (20 atoms, 5×5×5 k-mesh, further k-points of its own for the field's response): 7.5 min on 16 vCPUs (AMD EPYC)."]}}